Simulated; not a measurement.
{"formula": "Ti6IrAl", "space_group": "Amm2", "property": "plasma frequency and Fermi velocity", "method": {"name": "r²SCAN", "program": "The DFT code and BoltzTraP2 26.3.1", "known_error": "In our tests on 28 metals, its plasma frequencies missed the measured ones by 13% in the median and were mostly too high, most of all in the magnets Fe and FeSn, at 1.7 and 2.6 times the measured."}, "notes": ["BoltzTraP2 interpolated the bands from 2370 irreducible k-points. The sums over the Fermi surface are at 300 K, without spin–orbit coupling. The plasma frequency is Drude's, unscreened. All electrons are taken to have one mean free path λ, which isn't calculated. Correlations that make electrons heavier are left out.", "These are the figures of the magnetic order that is given, and can change much with that order."], "caution": "The crystal's structure or ground state is in some doubt; see the notes after the results.", "values": {"plasma_frequency_eV": 1.23, "rms_fermi_velocity_1e5_m_per_s": 1.4, "resistivity_times_mean_free_path_1e-16_ohm_m2": 51.1, "lowest_plasma_frequency_eV": 1.07, "highest_plasma_frequency_eV": 1.44, "resistivity_times_mean_free_path_along_best_axis_1e-16_ohm_m2": 39.1, "resistivity_times_mean_free_path_along_worst_axis_1e-16_ohm_m2": 63.1}, "structure": {"cell": {"a": 4.477, "b": 6.447, "c": 9.015}, "sites": [["Ti", "2a", 0, 0, 0], ["Ti", "2b", 0.5, 0, 0.2342], ["Ti", "4d", 0, 0.2497, 0.243], ["Ti", "4e", 0.5, 0.2363, 0.4948], ["Ir", "2a", 0, 0, 0.4961], ["Al", "2b", 0.5, 0, 0.7544]], "relaxed_in": "r²SCAN", "starting_structure": "a calculated one from the Alexandria database"}, "ground_state": {"method": "r²SCAN", "program": "dft", "energy_above_hull_meV_per_atom": 61, "magnetic_order": "antiferromagnetic"}, "notes_on_the_results": {"notes": ["The plasma frequency is 1.44 eV along b, 1.14 along a and 1.07 along c, with a root mean square of 1.23. On their own k-mesh, these sums have 0.48 states per eV and atom at the Fermi level.", "The resistivity times λ is 39.1 × 10⁻¹⁶ Ω m² along b, 58.0 along a and 63.1 along c, with a harmonic mean of 51.1.", "The remaining notes are on the crystal's structure and ground state.", "Only some starts reach its moments, and DFT often gives such a metal moments that the real one lacks, so this one's may not be real."]}, "run_times": {"this_property": ["r²SCAN single point with band energies, 14 runs (16 atoms, 320 k-points, spin-polarised): from 46 s (bands at 69 k-points) to 3.6 min (bands at 474 k-points) on 16 vCPUs, summing to 29 min.", "BoltzTraP2, band interpolation and Boltzmann transport, 5 runs (16 atoms, 26 bands): from 4 s (69 irreducible k-points) to 46 s (2,370 irreducible k-points) on 4 vCPUs (AMD EPYC), summing to 77 s.", "Together these used 7.8 vCPU-hours."]}}